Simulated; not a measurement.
{"film": "amorphous In–Ga oxide (In:Ga = 1:2)", "defect": "an oxygen vacancy", "series": "Oxygen vacancies in amorphous In–Ga oxide (In:Ga = 1:2), from site to site", "method": "Plane-wave PAW DFT in our DFT code, at the one k-point (¼, ¼, ¼) and at the film's own fixed lattice. r²SCAN found the structures, with the middle of a smooth cutoff at 330 eV in the searches and then at 540 eV. HSE06, DD-PBE0 and HISS are single points at those structures, at 510 eV. DD-PBE0 has 1/ε∞ = 0.284 of exact exchange, by the film's calculated ε∞, and HISS is a double range-separated hybrid. An even number of electrons was relaxed without spin, and then tested for a lower magnetic state in r²SCAN, but in the hybrids only at saddles with a narrow gap. \"HSE06, relaxed\" is no single point, but has each structure converged again in HSE06. At each charge DFT relaxed starting structures about the site, and for a full shell that stayed there a learned potential proposed more. The lowest form at the site was taken, which needn't be the lowest in the cell. Where hops were searched, it then settled, step by step, into any lower minimum that it reaches with its electrons kept, either over less than 0.2 eV or, if that minimum is no hop away, by a way no higher than its lowest hop. Values are for the settled form unless they say otherwise. A vacancy lies at that O site of the perfect film which is left over when all O are matched to those by the least movement, so it can move while trapped electrons stay on some of the same metals. An ionised one often settles at another site, and its main level then includes that move. Annealing, which wasn't done, would let an ionised one find lower sites and the glass close up further about it, and so raise its levels. A formation energy has the Fermi level at the conduction edge, counts O from ½O₂ and H from ½H₂ at rest, and has Kumagai and Oba's correction for a charge's images. A level (q/q′) is the Fermi level at which those charges tie. Levels are counted from the same method's conduction edge in the perfect cell, with its atoms at rest, so a negative one is in the gap and a positive one in the band. That edge is at Γ, from a 2×2×2 mesh. Electrons that spread over more than a quarter of the atoms are the band's, and give no value. Atoms' shares and charges, lengths and harmonic wavenumbers are r²SCAN's. A free energy adds the ideal gas and three modes for each atom that comes or goes, and no other change in the film's vibrations or edges. To see whether the glass itself had relaxed, each full shell's form was undone, with any missing O put back in the best of up to 25 holes. A form one hop away wasn't, and may include such a gain. It's the end of one of the lowest few hops, and others may end lower. In, Ga and Zn count as bonded to O within 2.65, 2.35 and 2.5 Å, and to H within 2.45, 2.2 and 2.25. A bond to O is broken or made if it passes that by 0.15 Å on both sides. Coordinates are in Å from the O, the vacant site, the H or the middle of two H.", "film's_making": "The film is modelled by 8 cubic, periodic and stoichiometric cells of 180 atoms, with no surface and no hydrogen of their own. A learned potential cooled each from a melt, at 10 K/ps from 1,900 to 700 K, at no pressure. r²SCAN relaxed the cells to zero pressure, though a cube keeps a shear stress of about 1 GPa, and aged them: it put a vacancy (neutral, and +2) or a proton at each O, or a hydride beside each metal atom, relaxed, undid that and relaxed again, and kept any form that was over 0.04 eV lower with no O–O or metal–metal bond. A wider search can still find lower ones. A sputtered or ALD film isn't made so, and its structure may differ.", "known_errors": "At 34 sites r²SCAN's search was repeated with twice the effort and another seed. Of their 60 forms, 49 kept their energy within 0.05 eV. Seven came out lower, by up to 0.4 eV (about 30% of r²SCAN's gap), and four higher, by up to 0.75. Forms in five compositions were relaxed again in cells eight times as large, in r²SCAN at the lower cutoff and with no new search. Some bare vacancies then gave their electrons to the band, and fell by 0.4 to 1.5 eV (30% of r²SCAN's gap or more), so the small cell can hold forms that a film wouldn't. They were all three neutral ones whose filled level lay within 0.3 eV of the conduction edge, three of 13 from there to 0.7, and seven of nine at +1 within 0.6, but none of 13 deeper forms. With electrons kept at the defect, 39 levels moved by 0.05 eV (root mean square; 4% of that gap), and 81 formation energies by 0.06, but 20 others, in which more than five atoms move over 0.5 Å, by 0.18 (15%). At the same structures, 16 r²SCAN levels differed in VASP by 0.04 eV, and 40 formation energies by 0.07 (root mean squares; 3 and 5% of the gap). From each method's conduction edge, 29 levels lay on average 0.57 eV higher in r²SCAN than in the RPA with G₀W₀'s edge, and 0.40 higher in HSE06 (19 and 14% of G₀W₀'s gap). DD-PBE0's and HISS's differed from the RPA's by 2 and 5% of it (root mean squares), though their gaps are 17% wider. Where the ionised vacancy barely stays at its site, how far it settles depends on the search. ", "lab_check": "We found no measured thermodynamic level or formation energy of this defect in an amorphous film, so those and their trends with composition are unchecked. In crystalline ZnO, each method makes the vacancy deep, with no stable +1 charge, as is observed. Its filled level's depth there was 32% (1.0 eV) less than its absorption peak's energy in HSE06, which misses our bar of 0.8 eV, and 9 to 11% less in DD-PBE0 and HISS. With no bar set, 53 neutral vacancies' filled levels in amorphous InGaZnO₄ were compared with the mean optical depths of states in two sorts of transistor, which were put down to vacancies only by comparison with DFT. On average HSE06's were 17 and 31% too shallow, DD-PBE0's 36 and 13% too deep, and HISS's within 15%. HSE06's gap of amorphous InGaZnO₄ is 21% under measured ones, and DD-PBE0's and HISS's are 8 to 9% over.", "cell": {"atoms": "In24 Ga48 O108", "side_Å": 13.04, "film's_density_g/cm³": 5.82}, "site": "cell 5, site 80 (In3Ga), an O that was chosen at random, apart from its cell's others", "that_O_in_the_perfect_film": {"its_metals_(and_how_many_O_each_has)": "Ga at 1.87 Å (5 O), In at 2.10 Å (5 O), In at 2.17 Å (6 O), In at 2.47 Å (6 O)", "Bader_charge_e": -1.29, "electron's_potential_energy_over_the_mean_at_O_eV": -0.08, "atoms_within_3.5_Å_xyz": "O 0.00 0.00 0.00; Ga 1.27 -0.09 1.38; In 1.11 0.45 -1.72; In -1.31 -1.65 -0.53; In -1.68 1.60 0.86; O -0.25 0.85 2.40; O -2.58 0.14 -0.39; O 2.66 -0.11 -0.09; O 0.19 -2.09 -2.00; O -0.69 1.04 -2.79; O 1.70 -1.82 1.90; O 1.89 2.35 -1.03; O -0.05 3.08 1.04; O -0.54 -3.29 0.54; O 2.30 1.34 2.23"}, "cell's_gap_eV": {"r²SCAN": 1.83, "HSE06": 2.89, "DD-PBE0": 3.92, "HISS": 3.87, "HSE06, relaxed": 2.94}, "calculated_static_permittivity_in_the_correction": 12.8, "charges": [{"charge": "+2", "starting_structures": "22, of which 22 went to another place or bonding", "has_settled_at_another_O_site": {"its_metals_(and_how_many_O_each_has)": "In at 2.12 Å (5 O), In at 2.12 Å (6 O), Ga at 2.13 Å (5 O), In at 2.20 Å (6 O)", "Bader_charge_e": -1.29, "electron's_potential_energy_over_the_mean_at_O_eV": 0.28}, "from_the_chosen_site_Å": 2.62, "film's_change": {"furthest_move": "O by 2.26 Å", "move_over_0.5_Å": "4 O, 2 Ga and 3 In", "bonds_broken": "6 In–O and 3 Ga–O", "bonds_made": "8 In–O and 3 Ga–O"}, "atoms_within_3.5_Å_xyz": "O 2.21 -0.03 0.34; In 1.28 -1.89 -0.18; In 0.98 1.57 1.37; O -0.48 -2.17 0.95; Ga -1.57 -0.85 1.77; O -0.79 0.81 2.28; O 0.32 -1.65 -2.04; O -2.71 -0.03 0.44; In 0.10 0.28 -2.84; O -1.10 1.88 -2.14; O -0.14 3.08 0.51; O 2.00 1.02 -2.55", "formation_energy_eV": {"r²SCAN": 2.85, "HSE06": 3.15, "DD-PBE0": 4.09, "HISS": 4.31, "HSE06, relaxed": 3.23}, "of_which_the_images'_correction_in_r²SCAN_eV": 0.46, "formation_energy_at_the_chosen_site,_before_it_settles_eV": {"r²SCAN": 4.97, "HSE06": 5.2, "DD-PBE0": 6.14, "HISS": 6.39, "HSE06, relaxed": 5.19}}, {"charge": "+1", "starting_structures": "3, of which 3 gave electrons to the conduction band", "no_form": "r²SCAN found none here, and the hybrids weren't tried."}, {"charge": "0", "starting_structures": "35, of which 9 gave electrons to the conduction band", "trapped_electrons": {"of_the_highest_filled_level": "In with 4 O has 14% (and gains 0.46 e), Ga with 4 O has 14% (and gains 0.44 e), In with 5 O has 9% (and gains 0.29 e)", "closest_of_those_metals": "In–Ga at 2.96 Å, against 3.15 in the perfect film"}, "film's_change": {"furthest_move": "O by 0.38 Å"}, "atoms_within_3.5_Å_xyz": "Ga 1.24 -0.14 1.29; In 1.02 0.42 -1.61; In -1.13 -1.58 -0.44; O -2.23 0.26 -0.29; O -0.28 0.77 2.25; O 2.69 -0.13 -0.07; In -1.80 1.84 1.01; O 0.19 -2.21 -2.00; O -0.70 1.05 -2.78; O 1.70 -1.85 1.87; O 1.87 2.33 -0.96; O -0.07 3.14 1.08; O -0.55 -3.35 0.57; O 2.29 1.29 2.23", "trapped_electrons'_Kohn–Sham_level_eV": {"r²SCAN": -0.63, "HSE06": -1.15, "DD-PBE0": -2.02, "HISS": -1.59, "HSE06, relaxed": -1.31}, "formation_energy_eV": {"r²SCAN": 3.86, "HSE06": 3.67, "DD-PBE0": 3.77, "HISS": 4.21, "HSE06, relaxed": 3.66}}], "level_(+2/0)_from_the_conduction_edge_eV": {"r²SCAN": 0.51, "HSE06": 0.26, "DD-PBE0": -0.16, "HISS": -0.05, "HSE06, relaxed": 0.22}, "stable_charge_at_the_conduction_edge,_before_any_hop": {"r²SCAN": "+2", "HSE06": "+2", "DD-PBE0": "0", "HISS": "0", "HSE06, relaxed": "+2"}, "those_methods_agree_on_it": false, "levels_with_every_charge_at_the_chosen_site_eV": {"(+2/0)": {"r²SCAN": -0.55, "HSE06": -0.76, "DD-PBE0": -1.19, "HISS": -1.09, "HSE06, relaxed": -0.77}}, "notes": ["At charge +2, the film doesn't go back once the defect is undone, but in r²SCAN stays 0.14 eV over where it began.", "At charge 0, r²SCAN's search found a way under 0.2 eV high on which it gives electrons to the conduction band."], "note_on_the_runs": "A run of rough relaxations has up to four, with the time of all and the steps of the longest.", "run_times": ["rough r²SCAN relaxations of a search, in our DFT code, 35 runs (179 to 180 atoms): 89 to 2,538 s each on 4 vCPUs (AMD EPYC, Intel Xeon).", "relaxations with a learned potential, and not DFT (179 atoms): 7 s on one shared H100.", "r²SCAN relaxation and single point, in our DFT code, 5 runs (179 to 180 atoms): 168 to 380 s each on 8 vCPUs (AMD EPYC, Intel Xeon).", "single points in HSE06, DD-PBE0, HISS, with the search for lower states, in our DFT code, 4 runs (179 to 180 atoms): 47 to 52 s each on one H100.", "HSE06 relaxation and single point, in our DFT code, 4 runs (179 to 180 atoms): 26 to 45 s each on one H100.", "the molecule O₂ in each method, in our DFT code (2 atoms): 44 s on one H200.", "r²SCAN force constants by finite differences, in our DFT code (180 atoms): 235 s on 8 vCPUs (AMD EPYC).", "single points in r²SCAN, HSE06, DD-PBE0, HISS, with the search for lower states, in our DFT code (180 atoms): 138 s on one H100.", "single points in HSE06, with the search for lower states, in our DFT code (180 atoms): 41 s on one H100."]}